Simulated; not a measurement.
{"formula": "TiTa4Nb", "space_group": "P-3m1", "property": "plasma frequency and Fermi velocity", "method": {"name": "r²SCAN", "program": "The DFT code and BoltzTraP2 26.3.1", "known_error": "In our tests on 28 metals, its plasma frequencies missed the measured ones by 13% in the median and were mostly too high, most of all in the magnets Fe and FeSn, at 1.7 and 2.6 times the measured."}, "notes": ["BoltzTraP2 interpolated the bands from 1588 irreducible k-points. The sums over the Fermi surface are at 300 K, without spin–orbit coupling. The plasma frequency is Drude's, unscreened. All electrons are taken to have one mean free path λ, which isn't calculated. Correlations that make electrons heavier are left out.", "These are the figures of the magnetic order that is given, and can change much with that order."], "caution": "The crystal's structure or ground state is in some doubt; see the notes after the results.", "values": {"plasma_frequency_eV": 5.74, "rms_fermi_velocity_1e5_m_per_s": 4.1, "resistivity_times_mean_free_path_1e-16_ohm_m2": 6.77, "lowest_plasma_frequency_eV": 5.62, "highest_plasma_frequency_eV": 5.97, "resistivity_times_mean_free_path_along_best_axis_1e-16_ohm_m2": 6.51, "resistivity_times_mean_free_path_along_worst_axis_1e-16_ohm_m2": 6.9, "spin_polarisation_of_current_percent": 16}, "structure": {"cell": {"a": 4.646, "c": 5.739}, "sites": [["Ti", "1a", 0, 0, 0], ["Ta", "2d", "1/3", "2/3", 0.158], ["Ta", "2d", "1/3", "2/3", 0.6661], ["Nb", "1b", 0, 0, 0.5]], "relaxed_in": "r²SCAN", "starting_structure": "a calculated one from the Alexandria database"}, "ground_state": {"method": "r²SCAN", "program": "dft", "energy_above_hull_meV_per_atom": 40, "magnetic_order": "ferromagnetic", "kind_of_order_is_decided_in_this_method": false}, "notes_on_the_results": {"notes": ["The plasma frequency is 5.62 eV in the ab plane and 5.97 along c, with a root mean square of 5.74.", "The resistivity times λ is 6.90 × 10⁻¹⁶ Ω m² in the ab plane and 6.51 along c, with a harmonic mean of 6.77.", "The mean plasma frequency is 4.36 eV for the majority spin and 3.73 eV for the minority spin, which add in squares. In these sums the two spins have 0.69 and 0.65 states per eV and atom, with root-mean-square velocities of 4.34 and 3.82 × 10⁵ m/s. With one relaxation time, the current's spin polarisation is 16%, in favour of the majority spin.", "The remaining notes are on the crystal's structure and ground state.", "The magnetic order is undecided, since the lowest states are too close to rank with confidence. DFT often gives a metal weak moments that the real one lacks, so this one's may not be real."]}, "run_times": {"this_property": ["r²SCAN single point with band energies, 8 runs (6 atoms, 1,080 k-points, spin-polarised): from 13 s (bands at 94 k-points) to 25 s (bands at 794 k-points) on 16 vCPUs (AMD EPYC), summing to 2.8 min.", "BoltzTraP2, band interpolation and Boltzmann transport, 4 runs (6 atoms, 14 bands): from 9 s (94 irreducible k-points) to 23 s (1,588 irreducible k-points) on 4 vCPUs (AMD EPYC), summing to 53 s.", "Together these used 48 vCPU-minutes."]}}